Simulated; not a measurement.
{"formula": "CaHfRh", "space_group": "P4/nmm", "property": "orbital make-up of the electronic states", "method": {"name": "r²SCAN, with Löwdin's projections of the states", "program": "our DFT code", "known_error": "In our tests on 61 crystals, our DFT code and VASP agreed within 0.05 eV on a centre and 1 point on a share nine times in ten, but another choice of orbitals often changes a share by 10 to 60% of itself, and typically moves a centre by 0.1 eV, or by 0.3 for an early metal's d and 0.7 for a metal's p."}, "notes": ["Our DFT code projects the states on free atoms' orbitals, made orthogonal by Löwdin's method, and our own script averages over energy, so counts and shares are approximate.", "A shell's centre is the mean energy of the middle 80% of its filled states, over all its element's atoms, and its marks are the means around their 10% and 90% points. Its count includes its share of the bonds, so a formally empty shell has one too.", "Energies are from the Fermi level, and states are counted down to −12 eV, or −17 for Hf 5d. A shell may have gaps between its marks, so its centre is a mean and needn't be a level. Weight in a distant band can pull a mark far out, and the centre too.", "Densities of states are of both spins, and are converged to about 5%, except beside narrow peaks and in dips. Those at the Fermi level are averaged over about 0.1 eV, so beside a steep edge they take in its tail.", "The rest of the states lies in shells that aren't named, such as most elements' outer s, or in no orbital, as between the atoms. Most metals' empty p shells aren't projected on, so their neighbours' counts and shares take in part of that weight.", "The empty d shell of Ca is projected on for the shares, and not for the counts.", "The d shell of Ca is wide enough to take in part of the neighbours' states, so its weight at the Fermi level can be too high.", "These states are calculated without spin–orbit coupling, which would split Hf 5d."], "values": {"filled_shells": {"Hf 5d": {"electrons_per_atom": 3.0, "centre_eV": -2.4, "lower_mark_eV": -3.9, "upper_mark_eV": -0.3}, "Rh 4d": {"electrons_per_atom": 8.5, "centre_eV": -2.92, "lower_mark_eV": -3.7, "upper_mark_eV": -2.1}}, "states_at_the_fermi_level_per_eV_per_atom": 0.98, "mean_states_per_eV_per_atom_in_ranges_from_the_fermi_level": {"−1.5 to 0 eV": 0.56, "−0.3 to 0 eV": 0.8, "0 to 0.3 eV": 1.12, "0 to 1.5 eV": 0.66}, "shares_at_the_fermi_level_percent": {"Hf 5d": 49, "Ca 3d": 18, "Rh 4d": 11, "the rest": 22}, "states_at_the_fermi_level_per_eV_per_atom_of_its_element": {"Ca 3d": 0.52, "Hf 5d": 1.45, "Rh 4d": 0.32}}, "structure": {"origin_choice": 2, "cell": {"a": 4.499, "c": 7.261}, "sites": [["Ca", "2c", 0.25, 0.25, 0.3655], ["Hf", "2a", 0.75, 0.25, 0], ["Rh", "2c", 0.25, 0.25, 0.8097]], "relaxed_in": "r²SCAN", "starting_structure": "a calculated one from the Alexandria database"}, "ground_state": {"method": "r²SCAN", "program": "our DFT code", "energy_above_hull_meV_per_atom": 87, "magnetic_order": "none"}, "notes_on_the_results": {"notes": ["Within 1.5 eV of the Fermi level the density of states, per eV and atom and averaged over about 0.1 eV, is highest (1.18) at +0.15 eV. It stays above half of that from −0.38 to +0.93 eV. Within 1.5 eV of the Fermi level it is lowest (0.23) at −0.80 eV."]}, "run_times": {"this_property": ["Our DFT code, r²SCAN single point with density of states, 2 runs (6 atoms, 320 k-points, 2,025-point k-mesh for the density of states): 49 to 51 s each on 4 vCPUs (AMD EPYC).", "Of these, the runs added for the analysis of the shells (methods run: r²SCAN) used 3.4 vCPU-minutes.", "Of these, the runs added for the analysis of the Fermi level (methods run: r²SCAN) used 3.3 vCPU-minutes.", "A calculation may also rest on runs that weren't added for it."]}}